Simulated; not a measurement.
{"film": "amorphous Ga–Zn oxide (Ga:Zn = 1:2)", "defect": "an oxygen vacancy", "method": "Plane-wave PAW DFT in VASP 6.6.1, with the potentials In_d, Ga_d_GW, Zn, O and H, at 450 eV, in a periodic amorphous cell of about 72 metal atoms, made self-consistent at the one k-point (¼, ¼, ¼). Each run begins with a rough one in PBEsol, which in a charged cell gives a BRMIX warning, as it starts from neutral atoms. Every run is a single point at a structure that r²SCAN relaxed in our DFT code, in a cell that a learned potential had quenched. A defect's structure is a minimum from a search about one site. It needn't be the lowest there, nor its charge the stable one. The cell has one defect for about 100 O, and a uniform background cancels any charge. Its O are matched to the perfect film's by the least movement, which also names any vacant site, and a distance from the defect is from the nearest of that site and its H. r²SCAN and LAK are meta-GGAs, and HSE06 is a screened hybrid. A hyperfine coupling, as ESR or ENDOR sees it, is between the cell's one unpaired electron and a nucleus, with the atoms at rest, scalar relativity and no spin–orbit coupling. It has an isotropic (Fermi contact) part and a dipolar one, and its principal values include both. The core's polarisation is included for O, and left out for the metals. The nuclear g-factors are 5.586 for ¹H, −0.758 for ¹⁷O, 1.231 for ¹¹⁵In, 1.344 for ⁶⁹Ga and 0.350 for ⁶⁷Zn, from PySCF's table. An atom's spin is that within its own sphere, so the atoms' spins add up to less than one, and H's small sphere holds only about 37% of a neutral H atom's. The spread is the share of the atoms over which the spin lies, by the participation ratio of their spins' sizes. The pattern's standard deviation is that in field of all the ESR lines together, resolved splittings included, from the couplings of all the cell's In, Ga and H, taken as those isotopes, over all directions, at a g of 2 and in a much greater field. It isn't one line's width, and where one nucleus gives most of it, ESR may see separate lines. In, Ga and Zn count as bonded to O within 2.65, 2.35 and 2.5 Å, and to H within 2.45, 2.2 and 2.25, and H to O within 1.3.", "film's_making": "The film is modelled by 7 cubic, periodic and stoichiometric cells of 156 atoms, with no surface and no hydrogen of their own. A learned potential cooled each from a melt, at 30 K/ps from 1,900 to 700 K, at no pressure. Most compositions were cooled more slowly, but those like this one then tend to crystallise. 1 more of this film's cells was dropped for beginning to crystallise. r²SCAN relaxed the cells to zero pressure, though a cube keeps a shear stress of about 1 GPa, and aged them: it put a vacancy (neutral, and +2) or a proton at each O, or a hydride beside each metal atom, relaxed, undid that and relaxed again, and kept any form that was over 0.04 eV lower with no O–O or metal–metal bond. A wider search can still find lower ones. A sputtered or ALD film isn't made so, and its structure may differ.", "known_errors": "Such a form is almost never the stable one, and many sites have none. Of about 2,100, 99% lay over the mean of the two neighbouring charges in HSE06, and a neutral H atom by 1.7 to 3.2 eV. In eight small radicals in r²SCAN, each element's largest principal values were on average within 3% of those of PySCF with all electrons. In another, whose spin lies in a p orbital of O, r²SCAN's isotropic part there was 50% too large, and HSE06's 4%. At a Zn with spin in its d shell, the core's term that is left out can exceed the isotropic coupling. In six defects' cells in r²SCAN, four k-points moved the largest isotropic coupling by at most 3%, though in three the gap closed, so a larger cell, which wasn't tried, might not hold the electron so. LAK's and HSE06's values are at r²SCAN's structure, and would differ at their own. No second code has repeated a film.", "lab_check": "Against the largest principal values at ten nuclei, of interstitial Zn in ZnSe, H in CaF₂, muonium in MgO and the radicals ZnH, GaO and InO, HSE06's median miss was 5%, with eight within 30%, which passes our bars of 15% and three quarters. r²SCAN's was 5%, and LAK's 6%. But the only Ga and In among them, in GaO and InO, were 46 and 68% too small in HSE06, 30 and 44% in r²SCAN, and 10 and 12% in LAK. We found no measured coupling of a vacancy, or in a film.", "series": "Hyperfine couplings: oxygen vacancies in amorphous Ga–Zn oxide (Ga:Zn = 1:2)", "cell": {"name": "cell 1, site 154", "atoms_with_no_defect": "Ga24 Zn48 O84", "side_Å": 12.56, "film's_density_g/cm³": 5.14}, "charge": "+1", "metals_about_the_vacant_site_in_the_perfect_film": "Zn4", "atoms_within_4_Å_of_the_defect_or_described_below,_by_their_numbers_in_this_cell,_xyz_in_Å": "the vacant site: 0.00 0.00 0.00; Zn 34: -0.60 0.73 -1.53; Zn 25: 0.62 -1.93 -1.20; Zn 50: -2.01 0.52 1.31; Zn 35: 2.13 -0.63 1.24; O 146: -0.89 2.41 -0.47; O 101: 0.96 -2.34 0.65; O 95: -1.36 -0.74 2.52; O 141: 0.95 1.42 -2.65; Ga 14: 0.63 3.14 0.34; O 83: 3.24 -0.30 -0.43; Zn 43: 2.63 1.20 -1.56; O 133: 1.76 -1.23 -2.55; O 126: -2.48 0.18 -2.43; O 119: -3.49 -0.17 0.28; O 127: 0.38 2.88 2.11; O 112: 1.53 -0.45 3.25; O 89: 2.30 2.80 -0.41; O 121: -1.69 -3.23 0.47; O 135: -0.58 -3.01 -2.24; Zn 38: -2.55 -2.22 1.93; O 107: -2.52 2.28 1.92; Ga 0: -0.23 -0.33 3.91; Ga 20: -2.48 3.11 0.27; Ga 10: -0.24 -3.62 1.67", "electrons": "one more than O²⁻, OH⁻, H⁻ and H₂ need", "energy_over_the_mean_of_the_two_neighbouring_charges'_forms_in_HSE06_in_dft,_which_is_positive_if_this_form_is_never_the_stable_one_eV": 0.4, "spin's_spread": {"r²SCAN": 0.053, "LAK": 0.052, "HSE06": 0.043}, "atom_with_the_most_spin_in_its_sphere": {"r²SCAN": "Zn 34", "LAK": "Zn 34", "HSE06": "Zn 34"}, "nuclei,_which_are_any_H_and_the_atoms_with_the_most_spin_or_contact_density": [{"nucleus": "⁶⁷Zn of atom 34", "neighbours": "O at 2.01, 2.03 and 2.15 Å; nearest metal Zn at 2.90 Å", "from_the_defect_Å": 1.8, "in_the_perfect_film": "O at 1.94, 1.99, 2.00 and 2.16 Å; nearest metal Zn at 2.87 Å", "moved_from_there_Å": 0.22, "spin_in_s,_p_and_d": {"r²SCAN": "0.117 0.050 -0.002", "LAK": "0.122 0.053 -0.004", "HSE06": "0.124 0.050 0.000"}, "isotropic_coupling_MHz": {"r²SCAN": 544, "LAK": 546, "HSE06": 559}, "principal_values_MHz": {"r²SCAN": [535, 536, 561], "LAK": [536, 537, 565], "HSE06": [549, 550, 576]}}, {"nucleus": "¹⁷O of atom 146", "neighbours_(and_how_many_O_each_metal_has)": "Ga at 1.87 Å (4 O), Ga at 1.89 Å (4 O), Zn at 2.01 Å (3 O)", "from_the_defect_Å": 2.61, "in_the_perfect_film": "Ga at 1.86 Å (4 O), Ga at 1.87 Å (4 O), Zn at 2.00 Å (4 O)", "moved_from_there_Å": 0.33, "spin_in_s,_p_and_d": {"r²SCAN": "0.009 0.037 0.000", "LAK": "0.008 0.040 0.000", "HSE06": "0.009 0.035 0.000"}, "isotropic_coupling_MHz": {"r²SCAN": -79.2, "LAK": -77.0, "HSE06": -82.6}, "principal_values_MHz": {"r²SCAN": [-71.9, -72.0, -93.8], "LAK": [-69.6, -69.8, -91.7], "HSE06": [-75.0, -75.3, -97.5]}}, {"nucleus": "⁶⁷Zn of atom 25", "neighbours": "O at 1.90, 1.92 and 1.93 Å; nearest metal Zn at 2.94 Å", "from_the_defect_Å": 2.36, "in_the_perfect_film": "O at 1.94, 1.95, 1.96 and 2.13 Å; nearest metal Zn at 2.87 Å", "moved_from_there_Å": 0.25, "spin_in_s,_p_and_d": {"r²SCAN": "0.007 0.016 0.015", "LAK": "0.005 0.016 0.017", "HSE06": "0.009 0.018 0.013"}, "isotropic_coupling_MHz": {"r²SCAN": 29.2, "LAK": 19.8, "HSE06": 34.5}, "principal_values_MHz": {"r²SCAN": [23.0, 25.8, 38.9], "LAK": [13.0, 15.9, 30.4], "HSE06": [28.4, 30.9, 44.2]}}, {"nucleus": "¹⁷O of atom 126", "neighbours_(and_how_many_O_each_metal_has)": "Ga at 1.86 Å (4 O), Zn at 1.99 Å (4 O), Zn at 2.08 Å (4 O), Zn at 2.15 Å (3 O)", "from_the_defect_Å": 3.47, "in_the_perfect_film": "Ga at 1.87 Å (4 O), Zn at 1.99 Å (4 O), Zn at 2.12 Å (4 O), Zn at 2.16 Å (4 O)", "moved_from_there_Å": 0.08, "spin_in_s,_p_and_d": {"r²SCAN": "0.007 0.029 0.000", "LAK": "0.007 0.033 0.000", "HSE06": "0.007 0.027 0.000"}, "isotropic_coupling_MHz": {"r²SCAN": -63.1, "LAK": -62.8, "HSE06": -63.7}, "principal_values_MHz": {"r²SCAN": [-57.1, -57.2, -75.1], "LAK": [-56.6, -56.8, -75.2], "HSE06": [-57.8, -57.9, -75.4]}}, {"nucleus": "⁶⁷Zn of atom 50", "neighbours": "O at 1.86, 1.93 and 1.94 Å; nearest metal Ga at 2.84 Å", "from_the_defect_Å": 2.45, "in_the_perfect_film": "O at 1.91, 2.00, 2.02 and 2.08 Å; nearest metal Zn at 2.86 Å", "moved_from_there_Å": 0.45, "spin_in_s,_p_and_d": {"r²SCAN": "0.005 0.007 0.005", "LAK": "0.004 0.006 0.006", "HSE06": "0.006 0.008 0.004"}, "isotropic_coupling_MHz": {"r²SCAN": 24.6, "LAK": 17.8, "HSE06": 24.6}, "principal_values_MHz": {"r²SCAN": [22.3, 23.0, 28.5], "LAK": [15.2, 16.0, 22.1], "HSE06": [22.3, 22.8, 28.6]}}, {"nucleus": "⁶⁹Ga of atom 20", "neighbours": "O at 1.83, 1.83, 1.85 and 1.89 Å; nearest metal Zn at 2.84 Å", "from_the_defect_Å": 3.99, "in_the_perfect_film": "O at 1.84, 1.84, 1.85 and 1.87 Å; nearest metal Zn at 2.99 Å", "moved_from_there_Å": 0.02, "spin_in_s,_p_and_d": {"r²SCAN": "0.002 0.001 0.000", "LAK": "0.002 0.001 0.000", "HSE06": "0.002 0.001 0.000"}, "isotropic_coupling_MHz": {"r²SCAN": 39.0, "LAK": 31.4, "HSE06": 33.3}, "principal_values_MHz": {"r²SCAN": [37.7, 37.8, 41.4], "LAK": [30.0, 30.2, 34.0], "HSE06": [31.9, 32.1, 35.8]}}], "ESR_pattern's_standard_deviation_mT": {"whole": {"r²SCAN": 2.5, "LAK": 2.0, "HSE06": 2.1}, "without_the_nucleus_that_adds_most": {"r²SCAN": 2.0, "LAK": 1.5, "HSE06": 1.7}}, "run_times": ["r²SCAN single point with spin, and hyperfine couplings, in VASP (155 atoms): 1,163 s on 16 vCPUs (Intel Xeon).", "LAK single point with spin, and hyperfine couplings, in VASP (155 atoms): 1,483 s on 16 vCPUs (Intel Xeon).", "HSE06 single point with spin, and hyperfine couplings, in VASP (155 atoms): 3,919 s on 32 vCPUs (AMD EPYC)."]}